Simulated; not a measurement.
{"formula": "Ca3BN2I3", "space_group": "R32", "property": "effective masses", "method": {"name": "r²SCAN+rVV10 without spin–orbit coupling or phonons, as the bare bands' conductivity masses, averaged over each edge's carriers at 300 K", "program": "The DFT code and BoltzTraP2 26.3.1", "known_error": "We have no test on bands as narrow as its holes', whose masses depend strongly on the functional, and whose real carriers often hop as small polarons, while in our tests the electrons' masses of 12 semiconductors were 8% off HSE06's."}, "notes": ["A carrier's mass is the harmonic mean over directions.", "The distance to the next band is the least at one k-point, among the states within 0.1 eV of the edge.", "A density-of-states mass gives the effective density of states at 300 K, and can lie under the conductivity mass where a band isn't parabolic.", "Spin–orbit coupling on its heavy atoms can change the masses markedly.", "Coordinates of k are in the reciprocal axes of the conventional cell.", "The remaining notes are on the crystal's structure and ground state.", "The gap in r²SCAN+rVV10 is typically 20 to 30% too narrow, by our tests."], "values": {"electron_mass_mₑ": 0.75, "electron_masses_by_direction_mₑ": {"in the ab plane": 0.9, "along c": 0.56}, "electron_density_of_states_mass_mₑ": 0.59, "effective_density_of_conduction_states_at_300_K_per_cm3": 1.1e+19, "conduction_bottom_at": "Γ", "distance_to_the_next_conduction_band_eV": 0.02, "hole_mass_mₑ": 8.5, "hole_masses_by_direction_mₑ": {"in the ab plane": 21, "along c": 3.9}, "hole_density_of_states_mass_mₑ": 7.4, "effective_density_of_valence_states_at_300_K_per_cm3": 5e+20, "valence_top_at": "near k = (1, 0, 0.08)", "distance_to_the_next_valence_band_eV": 0.0}, "structure": {"cell": {"a": 16.615, "c": 12.334}, "sites": [["Ca", "9d", 0.5141, 0, 0], ["Ca", "9d", 0.7227, 0, 0], ["Ca", "18f", 0.0646, 0.9117, 0.6777], ["B", "3b", 0, 0, 0.5], ["B", "9e", 0.7644, 0, 0.5], ["N", "6c", 0, 0, 0.391], ["N", "18f", 0.0015, 0.7639, 0.3919], ["I", "9e", 0.2291, 0, 0.5], ["I", "9e", 0.4999, 0, 0.5], ["I", "18f", 0.084, 0.1791, 0.1477]], "relaxed_in": "r²SCAN+rVV10", "starting_structure": "a calculated one from the Materials Project"}, "ground_state": {"method": "r²SCAN+rVV10", "program": "dft", "energy_above_hull_meV_per_atom": 0, "magnetic_order": "none"}, "run_times": {"this_property": ["r²SCAN+rVV10 single point with band energies, 6 runs (36 atoms, 3×3×3 k-mesh): from 27 s (bands at 13 k-points) to 8.3 min (bands at 320 k-points) on 16 vCPUs (AMD EPYC), summing to 22 min.", "BoltzTraP2, band interpolation and Boltzmann transport (36 atoms, 14 bands, 192 irreducible k-points): 5 s on 4 vCPUs (Intel Xeon).", "Together these used 5.9 vCPU-hours."]}}